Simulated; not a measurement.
{"formula": "GdAlO3", "space_group": "R-3c", "property": "surface energy and band edges", "of": {"face": "(1 0 -1 1)", "termination": "half a plane of GdO, with O at 0.28 Å beneath it as cut"}, "method": {"name": "r²SCAN on a slab", "program": "dft"}, "notes": ["The cut leaves half of one plane on each side, and a face that ends in a whole plane can have very different values.", "The cut breaks 20.9 Gd–O (2.30 to 2.64 Å) and 12.6 Al–O (1.89 Å) bonds per nm², for the two new faces together.", "The remaining notes are on the crystal's structure and ground state.", "The gap in r²SCAN is typically 20 to 30% too narrow, by our tests.", "r²SCAN can choose the wrong magnetic order, or give one to a crystal that really has none."], "caution": "Some of these results are doubtful; see the notes after them.", "values": {"surface_energy_J_per_m2": null, "ionisation_energy_eV": null, "electron_affinity_eV": null}, "structure": {"cell": {"a": 5.29, "c": 12.74}, "sites": [["Gd", "6a", 0, 0, 0.25], ["Al", "6b", 0, 0, 0], ["O", "18e", 0.4347, 0, 0.25]], "relaxed_in": "r²SCAN", "starting_structure": "a calculated one from the Open Quantum Materials Database", "slab": {"atoms": 60, "thickness_A": 12.9, "surface_cell": {"a": 5.29, "b": 9.03, "gamma": 90.0}}}, "ground_state": {"method": "r²SCAN", "program": "dft", "energy_above_hull_meV_per_atom": 10, "magnetic_order": "antiferromagnetic"}, "notes_on_the_results": {"notes": ["More than 3.5 Å below the face, neighbouring atoms move 0.5 Å against each other as the slab relaxes, so it may no longer be a piece of this crystal. So its figures are unreliable, and none is given as a value.", "The slab is bare and stoichiometric. A learned potential (PET-OMat, with Tb for Gd) chose its cut and starting positions, from which r²SCAN relaxed it.", "The remaining notes are on the crystal's structure and ground state.", "The crystal lies 10 meV per atom above another structure of this formula, a measured one (COD 2014561) in space group Pnma."], "on_the_method": {"known_error": "None applies, since it gives no value."}}, "run_times": {"this_property": ["The learned potential PET-OMat, first guess at the structure, which DFT may not use (10 atoms): 11 s on 4 vCPUs (AMD EPYC).", "The learned potential PET-OMat, screening and relaxations of candidate slabs, 3 runs (at most 96 atoms): from 50 s (1 face) to 5.2 min (13 faces) on 16 vCPUs, summing to 8.0 min.", "r²SCAN relaxation in a fixed cell, 5 runs (spin-polarised, cell with vacuum): from 43 s (40 atoms, 12 k-points, 5 steps) to 94 s (60 atoms, 8 k-points, 9 steps) on 16 vCPUs (AMD EPYC), summing to 5.7 min.", "r²SCAN single point, 8 runs (spin-polarised): from 16 s (20 atoms, 72 k-points) to 56 s (60 atoms, 12 k-points, cell with vacuum) on 16 vCPUs (AMD EPYC), summing to 4.1 min.", "r²SCAN single point, 2 runs (10 atoms, 120 k-points, spin-polarised): 21 to 24 s each on 4 vCPUs (AMD EPYC).", "r²SCAN single point with band energies, 2 runs (60 atoms, 12 k-points, spin-polarised, cell with vacuum): 95 s (bands at 29 k-points) and 97 s (bands at 22 k-points) on 16 vCPUs (AMD EPYC).", "r²SCAN single point with band energies (10 atoms, 4×4×4 k-mesh, bands at 1 k-point, spin-polarised): 10 s on 4 vCPUs (AMD EPYC).", "HSE06 single point with band energies (10 atoms, 4×4×4 k-mesh, bands at 3 k-points, spin-polarised): 18 s on 16 vCPUs (AMD EPYC).", "HSE06 single point, 2 runs (40 atoms, 6 k-points, spin-polarised, cell with vacuum): 68 s to 1.7 min each on 16 vCPUs (AMD EPYC).", "Together these used 6.5 vCPU-hours.", "These runs were for 3 cuts of its faces together."]}}